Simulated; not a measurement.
{"formula": "CrPt2Au", "space_group": "P4/mmm", "property": "Bader charges", "method": {"name": "r²SCAN, with Bader's analysis of the density", "program": "our DFT code", "known_error": "In our tests on over 100 crystals, our DFT code's and VASP's mean charges of an element differed by 0.01 e in the median, and by about 0.3 e at most, in perchlorates, where our DFT code's match a calculation with all the electrons."}, "notes": ["A Bader charge is not an oxidation state: in a salt it's usually smaller, and in an alloy it also counts how the atoms share the space.", "Our own script averages the atoms' charges, and gives any maximum of the density on a bond between two like atoms of a non-metal or metalloid to those atoms.", "Electrons between the atoms, as in an electride, count as an atom's unless the density has a maximum there.", "The values leave out spin–orbit coupling.", "The remaining notes are on the crystal's structure and ground state.", "r²SCAN puts the magnetic metals Cr, Fe and Co too low in energy beside many of their compounds, so one that has been made can seem unstable, most of all where that element is among its competing phases.", "r²SCAN can give a metal moments that are too large, or that the real one lacks, and can choose the wrong order."], "values": {"mean_charges_e": {"Cr": 1.15, "Pt": -0.44, "Au": -0.27}, "mean_basin_volumes_Å3": {"Cr": 10.0, "Pt": 17.5, "Au": 16.8}}, "structure": {"cell": {"a": 3.97, "c": 3.92}, "sites": [["Cr", "1a", 0, 0, 0], ["Pt", "2e", 0, 0.5, 0.5], ["Au", "1c", 0.5, 0.5, 0]], "relaxed_in": "r²SCAN", "starting_structure": "a calculated one from the Alexandria database"}, "ground_state": {"method": "r²SCAN", "program": "our DFT code", "energy_above_hull_meV_per_atom": 87, "magnetic_order": "ferromagnetic"}, "run_times": {"this_property": ["Our DFT code, r²SCAN single point with Bader charges (4 atoms, 3,456 k-points, spin-polarised): 78 s on 4 vCPUs (Intel Xeon)."]}}